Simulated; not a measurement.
{"formula": "Ge", "crystal": "Ge", "space_group": "Fd-3m", "property": "how much a point defect lowers the lattice thermal conductivity", "of": {"defect": "F on Ge's site", "site": "8a (0.125, 0.125, 0.125)", "charge": 0, "unpaired_electrons": 1, "masses_amu": {"F": 19.0, "Ge": 72.6}, "1e20_per_cm3_as_percent_of_the_atoms": 0.23}, "method": {"programs": "VASP 6.6.1, with our own scripts for the relaxations and force constants", "steps": ["The defect's spin and starting structure were taken from a separate search of ours in VASP, among several structures. By that search's energies in r²SCAN, set against HSE06's band edges, this is its stable charge for Fermi levels from 0 to 0.4 eV above the valence-band top, in a gap of 0.76 eV.", "The aim was to relax it in r²SCAN in supercells of 64 and 216 sites, and in HSE06 and PBEsol in 64, and to take its force constants from moving the nearby atoms by ±0.02 Å, for its scattering of phonons. The runs have a cutoff of 420 eV and one k-point, away from Γ, but for r²SCAN's relaxation in the small supercell, which has 4 symmetric ones."], "sites_in_the_supercells": {"small": 64, "large": 216}}, "no_result": "Relaxed in r²SCAN, in the small supercell with 4 symmetric k-points, its highest filled level reaches the lowest empty one of that spin. Its vibrations would then mix those levels, which force constants don't describe.", "structure": {"host": {"cell_in_Å": {"r²SCAN": {"a": 5.68}, "HSE06": {"a": 5.675}, "PBEsol": {"a": 5.701}}, "sites_in_r²SCAN": [["Ge", "8a", 0.125, 0.125, 0.125]], "origin_choice": 2, "starting_structure": "a measured one from the Crystallography Open Database"}}, "run_times": ["r²SCAN relaxation in VASP (64 atoms): 1,349 s on 32 vCPUs (AMD EPYC)."]}